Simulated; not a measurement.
{"formula": "PtN2S2", "space_group": "C2/m", "property": "band gap under pressure", "method": {"name": "r²SCAN+rVV10, from cells of slightly less and more volume with the shape and atoms relaxed, at 0 K", "program": "dft", "known_error": "In our tests of r²SCAN on nine mostly stiff crystals without moments, the gap's dE/d ln V was on average 1.0 eV from the measured one and its dE/dP 7 meV per GPa, though a soft crystal's error per GPa can be many times that."}, "notes": ["Its molecules, chains or layers are only weakly bound to one another, so the modulus, and any slope per GPa, is rough.", "The slopes leave out spin–orbit coupling, which can change them.", "The remaining notes are on the crystal's structure and ground state.", "The gap in r²SCAN+rVV10 is typically 20 to 30% too narrow, by our tests."], "caution": "Some of these results are doubtful; see the notes after them.", "structure": {"cell": {"a": 6.117, "b": 3.528, "c": 9.237, "beta": 95.18}, "sites": [["Pt", "2a", 0, 0, 0], ["N", "4i", 0.0416, 0, 0.45], ["S", "4i", 0.3149, 0, 0.8651]], "relaxed_in": "r²SCAN+rVV10", "starting_structure": "a calculated one from the Alexandria database"}, "values": {"gap_slope_with_pressure_meV_per_GPa": -68.2, "gap_slope_with_log_volume_eV": 0.97, "least_direct_gap_slope_with_log_volume_eV": 0.32, "hydrostatic_bulk_modulus_GPa": 14.3}, "ground_state": {"method": "r²SCAN+rVV10", "program": "dft", "energy_above_hull_meV_per_atom": 20, "band_gap_eV": 1.99, "band_gap_with_spin_orbit_eV": 1.94, "magnetic_order": "none"}, "notes_on_the_results": {"notes": ["With 2% less and more volume (steps of 0.02 in ln V), and the shape and atoms relaxed, the pressure changes by +0.32 and −0.25 GPa, which is a bulk modulus of 14.3 GPa. Each 1% of volume changes a by 0.06%, b by 0.06% and c by 0.87%, and the angles too.", "The r²SCAN+rVV10 gap changes by −20 meV when squeezed and by +19 meV when stretched, so dE/d ln V is 0.97 eV and dE/dP is −68.2 meV per GPa.", "The least direct gap changes by −7 meV when squeezed and by +5 meV when stretched, so its dE/d ln V is 0.32 eV and its dE/dP is −22.1 meV per GPa.", "In this method a strain lowers the structure's energy, so it is mechanically unstable, and these results are for it with its symmetry kept.", "A slope of under 1 eV in the volume is within the method's error, so even its sign is unsure."]}, "run_times": {"this_property": ["r²SCAN+rVV10 relaxation in a fixed cell, 9 runs (5 atoms, 384 k-points): from 5 s (1 step) to 12 s (5 steps) on 16 vCPUs, summing to 74 s.", "r²SCAN+rVV10 single point with band energies, 3 runs (5 atoms, 98 k-points, bands at 81 k-points): 7 to 9 s each on 4 vCPUs, summing to 24 s.", "Together these used 21 vCPU-minutes."]}}